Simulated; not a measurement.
{"formula": "LuPd3", "space_group": "Pm-3m", "property": "formation and cohesive energy", "units": {"formation energy": "eV per atom", "cohesive energy": "eV per atom"}, "notes": ["The measured volume is a single paper's, mostly at room temperature, and other papers' can differ from it by 1 or 2%.", "These energies are for 0 K, without zero-point motion, and without spin–orbit coupling unless their method names it.", "The starting structure is a measured one from the Crystallography Open Database, with 4 atoms in the primitive cell.", "A method without structure_from relaxed the crystal itself. Its time sums all of its runs on this crystal, with any search of magnetic orders. A method with structure_from starts from that ground state, whose runs its time leaves out, and so does one with relaxed_again_from, which then relaxes the crystal by its own method. Runs on elements and free atoms, which many crystals share, are mostly left out too. Machines differ, so like runs' times can differ severalfold. K-points are counted before symmetry."], "calculated": {"learned potentials": [{"method": "MACE-MPA-0 (a learned potential that was trained on PBE), at its own relaxed structure and not DFT's", "program": "UPET 0.3.1; MACE 0.3.16; ASE 3.30", "values": {"formation energy": -0.938}, "vCPU_hours": 0.2, "longest_run": "The learned potentials MACE-MPA-0, PET-MAD, PET-OMat and PET-OMATPES, relaxation in each (2 atoms): 32 s on 4 vCPUs (AMD EPYC)", "time_is_shared_with": ["PET-MAD", "PET-OMATPES", "PET-OMat"]}, {"method": "PET-MAD (a learned potential that was trained on r²SCAN), at its own relaxed structure and not DFT's", "program": "UPET 0.3.1; MACE 0.3.16; ASE 3.30", "values": {"formation energy": -0.955}, "vCPU_hours": 0.2, "longest_run": "The learned potentials MACE-MPA-0, PET-MAD, PET-OMat and PET-OMATPES, relaxation in each (2 atoms): 32 s on 4 vCPUs (AMD EPYC)", "time_is_shared_with": ["PET-OMATPES", "PET-OMat", "MACE-MPA-0"]}, {"method": "PET-OMat (a learned potential that was trained on PBE), at its own relaxed structure and not DFT's", "program": "UPET 0.3.1; MACE 0.3.16; ASE 3.30", "values": {"formation energy": -0.928}, "vCPU_hours": 0.2, "longest_run": "The learned potentials MACE-MPA-0, PET-MAD, PET-OMat and PET-OMATPES, relaxation in each (2 atoms): 32 s on 4 vCPUs (AMD EPYC)", "time_is_shared_with": ["PET-MAD", "PET-OMATPES", "MACE-MPA-0"]}, {"method": "PET-OMATPES (a learned potential that was trained on r²SCAN), at its own relaxed structure and not DFT's", "program": "UPET 0.3.1; MACE 0.3.16; ASE 3.30", "values": {"formation energy": -0.96}, "vCPU_hours": 0.2, "longest_run": "The learned potentials MACE-MPA-0, PET-MAD, PET-OMat and PET-OMATPES, relaxation in each (2 atoms): 32 s on 4 vCPUs (AMD EPYC)", "time_is_shared_with": ["PET-MAD", "PET-OMat", "MACE-MPA-0"]}], "the local density approximation": [{"method": "LDA", "program": "our DFT code", "notes": ["Its PAW files were made for PBE, and in tests two programs' LDA formation energies typically differed by 0.01 eV per atom, and by 0.02 in oxides."], "values": {"formation energy": -0.921}, "volume_above_measured_percent": -4.0, "vCPU_hours": 0.036, "longest_run": "Our DFT code, LDA relaxation (4 atoms, 3,456 k-points, 4 steps): 11 s on 4 vCPUs (AMD EPYC)"}], "GGAs": [{"method": "AM05", "program": "VASP 6.6.1", "values": {"formation energy": -0.873}, "volume_above_measured_percent": -0.8}, {"method": "BLYP", "program": "our DFT code", "notes": ["Its formation energy is from hcp Lu (space group P6_3/mmc) and fcc Pd (space group Fm-3m, ferromagnetic in BLYP, unlike the real metal)."], "values": {"formation energy": -0.917}, "volume_above_measured_percent": 10.4, "vCPU_hours": 0.032, "longest_run": "Our DFT code, BLYP relaxation (4 atoms, 2,916 k-points, 4 steps): 7 s on 4 vCPUs (AMD EPYC)"}, {"method": "PBE", "program": "VASP 6.6.1", "notes": ["Its formation energy is from hcp Lu (space group P6_3/mmc) and fcc Pd (space group Fm-3m, ferromagnetic in PBE, unlike the real metal)."], "values": {"formation energy": -0.873}, "volume_above_measured_percent": 4.7}, {"method": "PBE", "program": "our DFT code", "values": {"formation energy": -0.878}, "volume_above_measured_percent": 4.5, "vCPU_hours": 0.032, "longest_run": "Our DFT code, PBE relaxation (4 atoms, 3,456 k-points, 4 steps): 8 s on 4 vCPUs (AMD EPYC)"}, {"method": "PBEsol", "program": "our DFT code", "values": {"formation energy": -0.891}, "volume_above_measured_percent": -0.9, "vCPU_hours": 0.038, "longest_run": "Our DFT code, PBEsol relaxation (4 atoms, 3,456 k-points, 5 steps): 10 s on 4 vCPUs (AMD EPYC)"}, {"method": "PBEsol", "program": "VASP 6.6.1", "values": {"formation energy": -0.887}, "volume_above_measured_percent": -0.6, "notes_on_the_results": {"notes": ["Its formation energy is from hcp Lu (space group P6_3/mmc) and fcc Pd (space group Fm-3m, ferromagnetic in PBEsol, unlike the real metal)."]}}, {"method": "revPBE", "program": "our DFT code", "values": {"formation energy": -0.865}, "volume_above_measured_percent": 6.8, "vCPU_hours": 0.033, "longest_run": "Our DFT code, revPBE relaxation (4 atoms, 3,456 k-points, 4 steps): 8 s on 4 vCPUs (AMD EPYC)", "notes_on_the_results": {"notes": ["Its formation energy is from hcp Lu (space group P6_3/mmc) and fcc Pd (space group Fm-3m, ferromagnetic in revPBE, unlike the real metal)."]}}, {"method": "RPBE", "program": "our DFT code", "notes": ["Its formation energy is from hcp Lu (space group P6_3/mmc) and fcc Pd (space group Fm-3m, ferromagnetic in RPBE, unlike the real metal)."], "values": {"formation energy": -0.86}, "volume_above_measured_percent": 7.8, "vCPU_hours": 0.039, "longest_run": "Our DFT code, RPBE relaxation (4 atoms, 3,456 k-points, 4 steps): 11 s on 4 vCPUs (AMD EPYC)"}], "GGAs with dispersion forces": [{"method": "BEEF-vdW", "program": "VASP 6.6.1", "notes": ["Its formation energy is from hcp Lu (space group P6_3/mmc) and fcc Pd (space group Fm-3m, ferromagnetic in BEEF-vdW, unlike the real metal)."], "values": {"formation energy": -0.88}, "volume_above_measured_percent": 7.2}, {"method": "optB86b-vdW", "program": "VASP 6.6.1", "values": {"formation energy": -0.906}, "volume_above_measured_percent": 1.4, "notes_on_the_results": {"notes": ["Its formation energy is from hcp Lu (space group P6_3/mmc) and fcc Pd (space group Fm-3m, ferromagnetic in optB86b-vdW, unlike the real metal)."]}}, {"method": "optB88-vdW", "program": "VASP 6.6.1", "values": {"formation energy": -0.923}, "volume_above_measured_percent": 3.6, "notes_on_the_results": {"notes": ["Its formation energy is from hcp Lu (space group P6_3/mmc) and fcc Pd (space group Fm-3m, ferromagnetic in optB88-vdW, unlike the real metal)."]}}, {"method": "PBE+D3", "program": "our DFT code", "values": {"formation energy": -0.893}, "volume_above_measured_percent": 0.2, "vCPU_hours": 0.036, "longest_run": "Our DFT code, PBE+D3 relaxation (4 atoms, 3,456 k-points, 4 steps): 11 s on 4 vCPUs (AMD EPYC)"}, {"method": "rev-vdW-DF2", "program": "VASP 6.6.1", "values": {"formation energy": -0.903}, "volume_above_measured_percent": 1.9, "notes_on_the_results": {"notes": ["Its formation energy is from hcp Lu (space group P6_3/mmc) and fcc Pd (space group Fm-3m, ferromagnetic in rev-vdW-DF2, unlike the real metal)."]}}, {"method": "revPBE+D3", "program": "our DFT code", "values": {"formation energy": -0.886}, "volume_above_measured_percent": -1.4, "vCPU_hours": 0.038, "longest_run": "Our DFT code, revPBE+D3 relaxation (4 atoms, 3,456 k-points, 4 steps): 11 s on 4 vCPUs (AMD EPYC)"}, {"method": "rVV10", "program": "VASP 6.6.1", "values": {"formation energy": -0.883}, "volume_above_measured_percent": 6.7, "notes_on_the_results": {"notes": ["Its formation energy is from hcp Lu (space group P6_3/mmc) and fcc Pd (space group Fm-3m, ferromagnetic in rVV10, unlike the real metal)."]}}, {"method": "vdW-DF-cx", "program": "VASP 6.6.1", "values": {"formation energy": -0.903}, "volume_above_measured_percent": -0.3}, {"method": "vdW-DF2", "program": "VASP 6.6.1", "values": {"formation energy": -0.898}, "volume_above_measured_percent": 14.4, "notes_on_the_results": {"notes": ["Its formation energy is from hcp Lu (space group P6_3/mmc) and fcc Pd (space group Fm-3m, ferromagnetic in vdW-DF2, unlike the real metal)."]}}, {"method": "vdW-DF3-opt2", "program": "VASP 6.6.1", "values": {"formation energy": -0.904}, "volume_above_measured_percent": 1.5, "notes_on_the_results": {"notes": ["Its formation energy is from hcp Lu (space group P6_3/mmc) and fcc Pd (space group Fm-3m, ferromagnetic in vdW-DF3-opt2, unlike the real metal)."]}}, {"method": "BEEF-vdW, with its ensemble's spread", "program": "VASP 6.6.1", "relaxed_again_from": "r²SCAN", "uncertainty_of_the_calculation": {"formation energy": 0.08}, "values": {"formation energy": -0.88}}], "meta-GGAs": [{"method": "LAK", "program": "VASP 6.6.1", "notes": ["Its formation energy is from hcp Lu (space group P6_3/mmc, ferromagnetic in LAK, unlike the real metal) and fcc Pd (space group Fm-3m, ferromagnetic in LAK, unlike the real metal)."], "values": {"formation energy": -0.818}, "volume_above_measured_percent": 8.9}, {"method": "MS2", "program": "VASP 6.6.1", "values": {"formation energy": -0.859}, "volume_above_measured_percent": 0.0, "notes_on_the_results": {"notes": ["Its formation energy is from hcp Lu (space group P6_3/mmc) and fcc Pd (space group Fm-3m, ferromagnetic in MS2, unlike the real metal)."]}}, {"method": "OFR2", "program": "VASP 6.6.1", "notes": ["In our tests this functional took one or more elements, which it isn't run on, to energies that seem too low by over 0.1 eV per atom. A compound could do the same."], "values": {"formation energy": -0.885}, "volume_above_measured_percent": -0.2, "notes_on_the_results": {"notes": ["Its formation energy is from hcp Lu (space group P6_3/mmc) and fcc Pd (space group Fm-3m, ferromagnetic in OFR2, unlike the real metal)."]}}, {"method": "r²SCAN", "program": "our DFT code", "values": {"formation energy": -0.918, "cohesive energy": 5.08}, "volume_above_measured_percent": 1.5, "vCPU_hours": 0.039, "longest_run": "Our DFT code, r²SCAN relaxation (4 atoms, 3,456 k-points, 4 steps): 13 s on 4 vCPUs (AMD EPYC)", "notes_on_the_results": {"notes": ["Its formation energy is from hcp Lu (space group P6_3/mmc, ferromagnetic in r²SCAN, unlike the real metal; the moments lower it by about 25 meV per atom) and fcc Pd (space group Fm-3m, ferromagnetic in r²SCAN, unlike the real metal; the moments lower it by about 10 meV per atom)."]}}, {"method": "r²SCAN", "program": "VASP 6.6.1", "values": {"formation energy": -0.91, "cohesive energy": 5.06}, "volume_above_measured_percent": 1.9, "notes_on_the_results": {"notes": ["Its formation energy is from hcp Lu (space group P6_3/mmc, ferromagnetic in r²SCAN, unlike the real metal; the moments lower it by about 25 meV per atom) and fcc Pd (space group Fm-3m, ferromagnetic in r²SCAN, unlike the real metal; the moments lower it by about 10 meV per atom)."]}}, {"method": "r²SCAN", "program": "ABINIT 10.8.3", "values": {"formation energy": -0.885}, "volume_above_measured_percent": 3.0, "notes_on_the_results": {"notes": ["Its formation energy is from hcp Lu (space group P6_3/mmc) and fcc Pd (space group Fm-3m, ferromagnetic in r²SCAN, unlike the real metal; the moments lower it by about 10 meV per atom)."]}}, {"method": "r²SCAN+D3", "program": "our DFT code", "values": {"formation energy": -0.928}, "volume_above_measured_percent": -0.4, "vCPU_hours": 0.039, "longest_run": "Our DFT code, r²SCAN+D3 relaxation (4 atoms, 3,456 k-points, 4 steps): 9 s on 4 vCPUs (AMD EPYC)", "notes_on_the_results": {"notes": ["Its formation energy is from hcp Lu (space group P6_3/mmc, ferromagnetic in r²SCAN+D3, unlike the real metal; the moments lower it by about 25 meV per atom) and fcc Pd (space group Fm-3m, ferromagnetic in r²SCAN+D3, unlike the real metal; the moments lower it by about 10 meV per atom)."]}}, {"method": "r²SCAN+D4", "program": "our DFT code", "values": {"formation energy": -0.917}, "volume_above_measured_percent": 0.7, "vCPU_hours": 0.037, "longest_run": "Our DFT code, r²SCAN+D4 relaxation (4 atoms, 3,456 k-points, 2 steps): 7 s on 4 vCPUs (AMD EPYC)", "notes_on_the_results": {"notes": ["Its formation energy is from hcp Lu (space group P6_3/mmc, ferromagnetic in r²SCAN+D4, unlike the real metal; the moments lower it by about 25 meV per atom) and fcc Pd (space group Fm-3m, ferromagnetic in r²SCAN+D4, unlike the real metal; the moments lower it by about 10 meV per atom)."]}}, {"method": "r²SCAN+rVV10", "program": "our DFT code", "values": {"formation energy": -0.925, "cohesive energy": 5.41}, "volume_above_measured_percent": 0.0, "vCPU_hours": 0.053, "longest_run": "Our DFT code, r²SCAN+rVV10 single point with band energies (4 atoms, 686 k-points, bands at 140 k-points): 6 s on 4 vCPUs (AMD EPYC)", "notes_on_the_results": {"notes": ["Its formation energy is from hcp Lu (space group P6_3/mmc, ferromagnetic in r²SCAN+rVV10, unlike the real metal; the moments lower it by about 25 meV per atom) and fcc Pd (space group Fm-3m, ferromagnetic in r²SCAN+rVV10, unlike the real metal; the moments lower it by about 10 meV per atom)."]}}, {"method": "SCAN", "program": "VASP 6.6.1", "notes": ["Its formation energy is from hcp Lu (space group P6_3/mmc, ferromagnetic in SCAN, unlike the real metal) and fcc Pd (space group Fm-3m, ferromagnetic in SCAN, unlike the real metal)."], "values": {"formation energy": -0.934}, "volume_above_measured_percent": -0.1}], "hybrid functionals": [{"method": "B3LYP", "program": "our DFT code", "values": {"formation energy": -1.083}, "volume_above_measured_percent": 7.6, "vCPU_hours": 1.5, "longest_run": "Our DFT code, B3LYP single point (4 atoms, 500 k-points, spin-polarised): 1.8 min on 16 vCPUs (AMD EPYC)", "notes_on_the_results": {"notes": ["Its formation energy is from hcp Lu (space group P6_3/mmc, ferromagnetic in the lowest state that our search found in B3LYP, unlike the real metal) and fcc Pd (space group Fm-3m, ferromagnetic in the lowest state that our search found in B3LYP, unlike the real metal)."]}}, {"method": "HSE06", "program": "our DFT code", "notes": ["Its formation energy is from hcp Lu (space group P6_3/mmc, ferromagnetic in the lowest state that our search found in HSE06, unlike the real metal; the moments lower it by about 45 meV per atom) and fcc Pd (space group Fm-3m, ferromagnetic in the lowest state that our search found in HSE06, unlike the real metal; the moments lower it by about 50 meV per atom)."], "values": {"formation energy": -1.034}, "volume_above_measured_percent": 2.6, "vCPU_hours": 1.0, "longest_run": "Our DFT code, HSE06 single point (4 atoms, 500 k-points, spin-polarised): 74 s on 16 vCPUs (Intel Xeon)"}, {"method": "HSE06", "program": "VASP 6.6.1", "notes": ["Its formation energy is from hcp Lu (space group P6_3/mmc, ferromagnetic in the lowest state that our search found in HSE06, unlike the real metal; the moments lower it by about 45 meV per atom) and fcc Pd (space group Fm-3m, ferromagnetic in the lowest state that our search found in HSE06, unlike the real metal; the moments lower it by about 50 meV per atom)."], "values": {"formation energy": -1.029}, "volume_above_measured_percent": 2.8}, {"method": "HSE06+D3", "program": "our DFT code", "values": {"formation energy": -1.079}, "volume_above_measured_percent": -2.9, "vCPU_hours": 1.2, "longest_run": "Our DFT code, HSE06+D3 relaxation (4 atoms, 500 k-points, 5 steps): 1.7 min on 16 vCPUs (AMD EPYC)", "notes_on_the_results": {"notes": ["Its formation energy is from hcp Lu (space group P6_3/mmc, ferromagnetic in the lowest state that our search found in HSE06+D3, unlike the real metal; the moments lower it by about 45 meV per atom) and fcc Pd (space group Fm-3m, ferromagnetic in the lowest state that our search found in HSE06+D3, unlike the real metal; the moments lower it by about 50 meV per atom)."]}}, {"method": "HSEsol", "program": "our DFT code", "values": {"formation energy": -1.055}, "volume_above_measured_percent": -0.9, "vCPU_hours": 0.92, "longest_run": "Our DFT code, HSEsol relaxation (4 atoms, 500 k-points, 5 steps): 84 s on 16 vCPUs (AMD EPYC)", "notes_on_the_results": {"notes": ["Its formation energy is from hcp Lu (space group P6_3/mmc, ferromagnetic in the lowest state that our search found in HSEsol, unlike the real metal) and fcc Pd (space group Fm-3m, ferromagnetic in the lowest state that our search found in HSEsol, unlike the real metal)."]}}, {"method": "PBE0", "program": "our DFT code", "values": {"formation energy": -1.062}, "volume_above_measured_percent": 2.7, "vCPU_hours": 1.6, "longest_run": "Our DFT code, PBE0 single point (4 atoms, 500 k-points, spin-polarised): 2.5 min on 16 vCPUs (Intel Xeon)", "notes_on_the_results": {"notes": ["Its formation energy is from hcp Lu (space group P6_3/mmc, ferromagnetic in the lowest state that our search found in PBE0, unlike the real metal) and fcc Pd (space group Fm-3m, ferromagnetic in the lowest state that our search found in PBE0, unlike the real metal)."]}}, {"method": "r²SCAN0", "program": "our DFT code", "values": {"formation energy": -1.083}, "volume_above_measured_percent": 0.9, "vCPU_hours": 0.9, "longest_run": "Our DFT code, r²SCAN0 relaxation (4 atoms, 500 k-points, 4 steps): 73 s on 16 vCPUs (AMD EPYC)", "notes_on_the_results": {"notes": ["Its formation energy is from hcp Lu (space group P6_3/mmc, ferromagnetic in the lowest state that our search found in r²SCAN0, unlike the real metal) and fcc Pd (space group Fm-3m, ferromagnetic in the lowest state that our search found in r²SCAN0, unlike the real metal)."]}}, {"method": "r²SCANh", "program": "our DFT code", "values": {"formation energy": -0.986}, "volume_above_measured_percent": 1.2, "vCPU_hours": 0.88, "longest_run": "Our DFT code, r²SCANh relaxation (4 atoms, 500 k-points, 4 steps): 72 s on 16 vCPUs (AMD EPYC)", "notes_on_the_results": {"notes": ["Its formation energy is from hcp Lu (space group P6_3/mmc, ferromagnetic in the lowest state that our search found in r²SCANh, unlike the real metal) and fcc Pd (space group Fm-3m, ferromagnetic in the lowest state that our search found in r²SCANh, unlike the real metal)."]}}], "the RPA": [{"method": "RPA", "program": "VASP 6.6.1", "structure_from": "r²SCAN", "uncertainty_of_the_calculation": {"formation energy": 0.11, "cohesive energy": 0.15}, "notes": ["The RPA's orbitals, r²SCAN's and not PBEsol's, were chosen here partly because they matched measured energies and volumes slightly better, in tests that may have included this crystal."], "values": {"formation energy": -0.92, "cohesive energy": 4.61}}]}, "without_a_value": [{"methods": ["revTPSS in VASP"], "why": "Our set-up doesn't run it."}, {"methods": ["r²SCAN-L in VASP"], "why": "Our set-up doesn't run it."}, {"methods": ["AFQMC on cohesion, on r²SCAN in our DFT code"], "why": "Our set-up doesn't run it: This set-up of AFQMC has no energy for a free atom of Lu or Pd."}, {"methods": ["diffusion Monte Carlo on cohesion, on r²SCAN in our DFT code"], "why": "Our set-up doesn't run it: This tool has no energy for a free atom of Lu."}]}